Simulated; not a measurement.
{"formula": "MgAl2O4", "space_group": "Fd-3m", "property": "relaxed structure and ground state", "method": {"name": "r²SCAN", "program": "ABINIT 10.8.3", "in_general": "The crystal is relaxed with density functional theory in ABINIT, a plane-wave PAW code, using r²SCAN, a meta-GGA functional, with spin. DFT starts from a learned potential's guess (PET-MAD or PET-OMat) where that lies near the starting structure, and from the starting structure too where the guess goes far. A few collinear magnetic orders are tried wherever a moment survives, and the relaxation keeps the starting symmetry unless such an order lowers it. All this is at 0 K, for perfectly ordered crystals, without zero-point energy, spin–orbit coupling, a Hubbard U or long-range dispersion forces. ABINIT's PAW files are the JTH set, which was made with PBE.", "caveats": ["With this program's PAW files, the formation energies of some oxides, nitrides and fluorides lay 0.04 to 0.07 eV per atom from another program's in tests."]}, "values": {"volume_Å3_per_atom": 9.47, "density_g_per_cm3": 3.56, "formation_energy_eV_per_atom": -3.235, "band_gap_eV": 6.15, "least_direct_gap_eV": 6.16, "magnetic_order": "none"}, "structure": {"origin_choice": 2, "cell": {"a": 8.094}, "sites": [["Mg", "8a", 0.125, 0.125, 0.125], ["Al", "16d", 0.5, 0.5, 0.5], ["O", "32e", 0.2637, 0.2637, 0.2637]], "relaxed_in": "r²SCAN", "starting_structure": "a measured one from the Crystallography Open Database", "before_relaxation": {"space_group": "Fd-3m", "origin_choice": 2, "cell": {"a": 8.09}, "sites": [["Mg", "8a", 0.125, 0.125, 0.125], ["Al", "16d", 0.5, 0.5, 0.5], ["O", "32e", 0.2633, 0.2633, 0.2633]]}}, "measured": ["Measured at an unlisted temperature: a = 8.090 Å (Finger et al., Physics and Chemistry of Minerals, 1986; COD 9005807). The relaxed volume is 0.1% larger. In the measured cell, the relaxed fractional coordinates put every atom within 0.01 Å of its measured place."], "notes_on_the_results": {"notes": ["Relaxed MgAl₂O₄: space group Fd-3m, 14 atoms in the primitive cell, 9.47 Å³ per atom, 3.56 g/cm³", "Neighbours: Mg has 4 O at 1.94 Å [MgO₄ tetrahedron]. Al has 6 O at 1.92 Å [AlO₆ octahedron, angles 83 to 97°]. O has 3 Al at 1.92 Å and 1 Mg at 1.94 Å. The shortest Al–Al distance is 2.86 Å, Mg–Al 3.36 Å and Mg–Mg 3.50 Å.", "Formation energy: −3.235 eV per atom, from hcp Mg (space group P6_3/mmc), fcc Al (space group Fm-3m) and O₂ molecules.", "Magnetism: no moments survive from a start with parallel spins.", "Band gap (r²SCAN): 6.15 eV, indirect, from a point near k = (0.24, 0.24, 0.05) to Γ. At their nearest, the two edges' k-points lie 0.26 Å⁻¹ apart. The least direct gap is 6.16 eV, at Γ. Here k is in the reciprocal axes of the conventional cell."]}, "run_times": {"this_calculation": ["ABINIT, r²SCAN single point, 2 runs (14 atoms): 60 s (4×4×4 k-mesh, spin-polarised, light settings) and 64 s (6×6×6 k-mesh) on 16 vCPUs (AMD EPYC).", "The learned potential PET-OMat, finite-difference Hessian to precondition DFT's relaxation (14 atoms): 13 s on 4 vCPUs (AMD EPYC).", "ABINIT, r²SCAN relaxation (14 atoms, 4×4×4 k-mesh, 2 steps): 88 s on 16 vCPUs (AMD EPYC).", "ABINIT, r²SCAN single point with band energies (14 atoms, 4×4×4 k-mesh, bands at 42 k-points): 74 s on 16 vCPUs (AMD EPYC).", "Together these used 77 vCPU-minutes."]}}